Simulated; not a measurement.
{"material": "amorphous SiO₂/largely crystalline HfO₂ with an oxide layer of 75% Ta and 25% Ga", "family": "dipole layers between amorphous silica and largely crystalline hafnia", "design": {"dopant": "Ga", "codopant": "Ta", "share": 75}, "added_cations_1e14_per_cm2": {"Ga": 1.81, "Ta": 5.44}, "method": "Learned potentials made this structure. NEP89 quenched the two films, and PET-MAD relaxed them, and then, with every mass set to 25 u, melted the middle of the stack at 5000 K, held it at 3200 K for 4.5 ps, cooled it to 1400 K in 9 ps and then to 100 K, and relaxed it. r²SCAN at 500 eV (PAW, Γ point, dipole correction) then relaxed it for up to 12 steps, towards 0.12 eV/Å. Atoms tagged 0 stayed where the potentials put them, and those tagged 2 moved as one body. The undoped stacks' and crystalline oxides' values were calculated beforehand in the DFT code, with the same PAW files. A threshold shift is the vacuum step of a blank, which is the same stack with a layer of HfO₂, less this stack's.", "check_against_measurements": "This method missed its check: for six elements, differences between mean shifts were 0.32 V off, where 0.25 was allowed and predicting no change gives 0.44. That supports a large change's direction, and not its size. The other quantities are unchecked. No measured shift was compared for Ga.", "limits": "There is no silicon channel, gate metal or fixed charge, and the layer was put at the interface by hand. The potentials have no explicit long-range electrostatics. PET-MAD's energies favour large dipoles more than r²SCAN's do, so it probably exaggerates differences between layers. The slab's free faces can set its gap. The melt's height is fixed by an assumed volume for each oxide, which the added thickness mostly repeats.", "note": "This is one small glass. Its step scatters from glass to glass by 0.6 to 1.2 V, depending on the layer, so only the mean of many is a prediction. A state's shares are as the DFT code divides it among the atoms, and another division would give other shares.", "zero_of_the_shifts": "The blank only adds HfO₂ to HfO₂, which should shift nothing, yet its vacuum step lies 0.26 ± 0.05 V from that of the stack with no layer, for an unknown cause. So the zero of these shifts is unsure by about that much, and those from the blank were mostly more negative than the measured ones. This layer's mean shift is negative from the blank and positive from the stack with no layer, so the calculation doesn't show which way it moves a threshold.", "threshold_shift_of_all_cells_V": {"mean": -0.124, "standard_error": 0.075, "cells": 127, "mean_from_the_stack_with_no_layer": 0.145}, "r2SCAN": {"vacuum_step_hafnia_less_silica_eV": -1.798, "slab_gap_eV": 4.135, "highest_filled_state_shares": {"O": 0.94, "Si": 0.0, "Hf": 0.01, "Ga": 0.0, "Ta": 0.04}, "lowest_empty_state_shares": {"O": 0.35, "Si": 0.01, "Hf": 0.11, "Ga": 0.02, "Ta": 0.51}, "threshold_shift_V": 0.791, "largest_force_left_eV_per_angstrom": 0.094, "dopants": {"Ga": {"effective_coordination_number": 3.98, "oxygen_bond_angstrom": 1.874, "share_of_its_oxygens_on_Si": 0.14, "share_of_its_oxygens_on_Hf": 0.71}, "Ta": {"effective_coordination_number": 4.8, "oxygen_bond_angstrom": 1.928, "share_of_its_oxygens_on_Si": 0.38, "share_of_its_oxygens_on_Hf": 0.46}}, "Si_O_Si_bridges": 43, "oxygens_on_one_Si": 10, "O_O_bonds": 0}, "structure_from_the_learned_potentials": {"cell_angstrom": [10.5, 10.5, 29.0], "elements": "O Si O Si O O O O O O Si O Si O O O O Si O Si O O O Si O O Si O O O O Si Si Si O O Si O Si O O O O O O O Si Si Si O Si O Si Si O Si O O O O Si O Si Si O O O O O O Si O O Hf O O Hf Hf Hf Hf O Hf O O Hf O Hf Hf Hf Hf O Hf O O O Hf O O Hf Hf O O O O O O O O O O O Hf Hf O O O O O Hf O Hf Hf O Hf Hf O O O Hf O O O O O O O Hf O O O O O O O Ga O O Ta Ta O O O O O O O Ga O O O O Ta O O Ta O Ta O Ta O", "tags": "01110011101001001010010001100110000011100011000111010000011110111111101121121222211212222111122112211222212212121121222121121112222112111112121111111111111111111111111111", "positions_angstrom": [[3.092, 1.121, 7.391], [0.863, 9.318, 10.164], [5.485, 6.124, 9.375], [6.356, 2.084, 11.743], [2.183, 6.984, 5.6], [3.866, 6.94, 7.64], [1.889, 2.033, 9.613], [10.199, 8.409, 9.464], [2.434, 1.64, 12.42], [9.058, 6.115, 8.309], [3.82, 1.901, 13.228], [5.565, 9.463, 7.233], [1.804, 0.98, 8.356], [10.37, 5.995, 10.432], [3.583, 2.873, 5.577], [0.832, 9.074, 6.238], [8.943, 1.45, 9.919], [8.568, 6.41, 6.799], [1.806, 10.002, 9.059], [7.041, 9.083, 7.794], [3.903, 4.361, 7.874], [1.697, 8.448, 11.208], [1.005, 6.893, 7.911], [4.42, 4.039, 6.36], [9.868, 6.897, 5.909], [5.686, 7.93, 11.414], [7.94, 4.322, 13.485], [9.535, 0.22, 5.23], [8.294, 2.97, 7.859], [0.184, 2.516, 11.524], [4.831, 2.451, 12.082], [8.001, 0.454, 5.763], [0.483, 0.132, 5.965], [3.167, 1.306, 5.786], [6.786, 10.088, 5.025], [8.024, 4.979, 6.176], [2.902, 5.411, 11.616], [7.734, 6.467, 10.766], [8.94, 5.403, 10.978], [7.524, 7.674, 7.04], [7.779, 2.079, 5.584], [0.487, 0.898, 7.412], [6.932, 8.566, 9.315], [6.197, 9.172, 13.913], [7.997, 10.326, 7.292], [5.934, 3.531, 6.566], [3.774, 6.914, 5.996], [8.084, 2.744, 9.465], [1.758, 2.491, 11.192], [3.853, 3.072, 14.404], [7.532, 3.424, 6.508], [4.295, 5.232, 12.459], [3.947, 5.738, 8.747], [5.308, 9.598, 5.636], [4.627, 8.132, 5.284], [0.841, 7.464, 6.387], [4.285, 0.281, 5.218], [6.631, 2.419, 10.163], [6.568, 0.5, 12.195], [0.148, 10.414, 11.079], [9.773, 1.221, 11.282], [4.343, 5.45, 5.532], [10.324, 6.847, 9.048], [6.426, 7.224, 10.156], [8.617, 4.066, 10.171], [2.024, 6.383, 12.565], [2.253, 3.978, 11.432], [3.024, 5.89, 10.052], [8.969, 1.005, 12.649], [1.712, 0.873, 5.153], [2.037, 8.008, 12.724], [8.524, 3.908, 14.963], [3.711, 3.1, 21.968], [6.764, 8.214, 18.096], [2.519, 4.92, 20.31], [8.912, 8.346, 23.923], [1.295, 1.106, 18.508], [10.209, 3.095, 23.551], [2.297, 8.348, 22.45], [4.961, 3.096, 23.553], [6.432, 10.096, 22.161], [5.415, 10.271, 15.572], [6.818, 5.55, 13.657], [8.961, 6.595, 21.965], [8.85, 10.289, 19.716], [8.912, 1.348, 23.923], [10.208, 6.595, 23.551], [10.21, 10.095, 23.552], [7.546, 1.346, 22.447], [9.028, 6.43, 19.861], [2.637, 8.24, 20.295], [3.779, 3.018, 19.782], [7.229, 3.095, 12.711], [8.961, 10.095, 21.966], [3.663, 8.349, 23.926], [4.067, 6.64, 19.886], [1.105, 8.568, 13.923], [3.662, 4.852, 23.927], [2.296, 4.849, 22.451], [3.903, 7.164, 16.535], [3.539, 8.506, 13.058], [0.853, 4.846, 23.973], [3.662, 1.349, 23.925], [8.912, 4.847, 23.924], [1.184, 6.598, 22.162], [8.084, 8.262, 20.145], [8.962, 3.096, 21.965], [6.105, 8.345, 23.971], [2.419, 1.344, 20.328], [6.434, 3.095, 22.162], [2.049, 3.057, 18.43], [4.96, 10.095, 23.552], [1.268, 4.954, 18.704], [5.018, 8.851, 17.002], [6.104, 1.346, 23.974], [7.604, 9.985, 18.267], [1.183, 3.096, 22.164], [1.183, 10.098, 22.163], [7.547, 4.846, 22.447], [7.765, 1.397, 20.378], [2.296, 1.347, 22.451], [1.474, 8.388, 18.408], [4.336, 0.467, 13.842], [7.546, 8.346, 22.448], [4.058, 10.138, 19.913], [5.043, 4.801, 20.066], [10.414, 8.446, 16.974], [3.711, 10.097, 21.967], [4.96, 6.595, 23.551], [6.432, 6.595, 22.16], [3.712, 6.599, 21.967], [1.132, 0.481, 16.565], [2.739, 10.082, 18.455], [0.854, 8.346, 23.975], [9.893, 1.706, 18.985], [4.928, 1.388, 19.765], [8.67, 3.118, 19.788], [7.711, 4.9, 20.348], [8.088, 6.476, 18.024], [0.854, 1.345, 23.975], [9.534, 10.186, 14.901], [6.104, 4.845, 23.973], [5.226, 8.418, 19.686], [7.079, 0.757, 15.111], [4.67, 2.881, 16.232], [3.355, 5.532, 15.435], [9.074, 5.017, 12.553], [4.787, 5.109, 14.311], [8.698, 4.982, 16.559], [0.269, 9.838, 19.258], [2.763, 6.534, 18.226], [7.258, 8.408, 16.09], [0.362, 6.844, 19.192], [10.427, 4.815, 17.054], [5.288, 6.942, 14.932], [8.391, 8.417, 13.359], [6.03, 4.704, 18.465], [10.17, 4.502, 19.791], [4.616, 3.602, 17.931], [8.628, 6.436, 15.394], [4.177, 10.376, 10.883], [8.006, 10.33, 13.759], [2.347, 8.388, 16.412], [7.685, 3.871, 17.959], [0.607, 9.436, 15.604], [5.371, 6.426, 17.997], [7.237, 7.439, 14.493], [5.844, 4.147, 15.588], [4.928, 9.519, 12.193], [4.528, 1.163, 16.559]]}, "structure_after_r2SCAN": {"cell_angstrom": [10.5, 10.5, 29.0], "elements": "O Si O Si O O O O O O Si O Si O O O O Si O Si O O O Si O O Si O O O O Si Si Si O O Si O Si O O O O O O O Si Si Si O Si O Si Si O Si O O O O Si O Si Si O O O O O O Si O O Hf O O Hf Hf Hf Hf O Hf O O Hf O Hf Hf Hf Hf O Hf O O O Hf O O Hf Hf O O O O O O O O O O O Hf Hf O O O O O Hf O Hf Hf O Hf Hf O O O Hf O O O O O O O Hf O O O O O O O Ga O O Ta Ta O O O O O O O Ga O O O O Ta O O Ta O Ta O Ta O", "tags": "01110011101001001010010001100110000011100011000111010000011110111111101121121222211212222111122112211222212212121121222121121112222112111112121111111111111111111111111111", "positions_angstrom": [[3.092, 1.121, 7.391], [0.818, 9.301, 10.078], [5.471, 6.095, 9.37], [6.215, 1.991, 11.575], [2.183, 6.984, 5.6], [3.866, 6.94, 7.64], [1.8, 2.053, 9.573], [10.128, 8.413, 9.398], [2.292, 1.585, 12.315], [9.058, 6.115, 8.309], [3.696, 1.824, 13.068], [5.565, 9.463, 7.233], [1.804, 0.98, 8.356], [10.343, 5.972, 10.411], [3.583, 2.873, 5.577], [0.832, 9.074, 6.238], [8.874, 1.379, 9.842], [8.568, 6.41, 6.799], [1.797, 9.99, 9.018], [7.041, 9.083, 7.794], [3.903, 4.361, 7.874], [1.645, 8.35, 11.052], [1.005, 6.893, 7.911], [4.42, 4.039, 6.36], [9.868, 6.897, 5.909], [5.623, 7.861, 11.389], [7.81, 4.204, 13.31], [9.535, 0.22, 5.23], [8.294, 2.97, 7.859], [0.035, 2.468, 11.487], [4.688, 2.36, 11.901], [8.001, 0.454, 5.763], [0.483, 0.132, 5.965], [3.167, 1.306, 5.786], [6.786, 10.088, 5.025], [8.024, 4.979, 6.176], [2.78, 5.36, 11.532], [7.72, 6.454, 10.719], [8.904, 5.368, 10.915], [7.524, 7.674, 7.04], [7.779, 2.079, 5.584], [0.487, 0.898, 7.412], [6.903, 8.561, 9.315], [6.026, 9.095, 13.809], [7.997, 10.326, 7.292], [5.934, 3.531, 6.566], [3.774, 6.914, 5.996], [8.033, 2.695, 9.426], [1.601, 2.476, 11.137], [3.738, 2.982, 14.237], [7.532, 3.424, 6.508], [4.19, 5.12, 12.31], [3.947, 5.738, 8.747], [5.308, 9.598, 5.636], [4.627, 8.132, 5.284], [0.841, 7.464, 6.387], [4.285, 0.281, 5.218], [6.546, 2.342, 10.02], [6.402, 0.409, 12.044], [0.137, 10.39, 11.029], [9.679, 1.142, 11.213], [4.343, 5.45, 5.532], [10.316, 6.843, 9.034], [6.406, 7.206, 10.131], [8.542, 4.021, 10.14], [1.924, 6.324, 12.501], [2.062, 3.965, 11.376], [2.958, 5.874, 9.998], [8.809, 0.895, 12.521], [1.712, 0.873, 5.153], [1.914, 7.945, 12.584], [8.354, 3.692, 14.761], [3.405, 2.95, 21.687], [6.535, 8.052, 17.889], [2.228, 4.771, 20.04], [8.606, 8.197, 23.642], [1.034, 0.968, 18.239], [9.902, 2.946, 23.27], [1.991, 8.198, 22.169], [4.654, 2.946, 23.272], [6.126, 9.946, 21.88], [5.24, 10.208, 15.445], [6.674, 5.42, 13.464], [8.655, 6.445, 21.684], [8.575, 10.159, 19.431], [8.605, 1.199, 23.642], [9.902, 6.445, 23.27], [9.904, 9.945, 23.271], [7.239, 1.196, 22.166], [8.776, 6.26, 19.592], [2.341, 8.092, 20.031], [3.505, 2.882, 19.518], [7.098, 2.986, 12.532], [8.654, 9.945, 21.684], [3.356, 8.199, 23.645], [3.788, 6.493, 19.632], [0.883, 8.528, 13.674], [3.356, 4.703, 23.646], [1.99, 4.699, 22.17], [3.681, 7.051, 16.304], [3.395, 8.453, 12.984], [0.546, 4.696, 23.692], [3.356, 1.199, 23.644], [8.606, 4.698, 23.643], [0.877, 6.448, 21.881], [7.816, 8.104, 19.847], [8.656, 2.946, 21.684], [5.799, 8.195, 23.69], [2.13, 1.201, 20.056], [6.128, 2.946, 21.881], [1.801, 2.917, 18.158], [4.654, 9.945, 23.271], [1.001, 4.81, 18.427], [4.813, 8.724, 16.79], [5.798, 1.196, 23.693], [7.295, 9.871, 18.015], [0.877, 2.946, 21.883], [0.877, 9.948, 21.882], [7.24, 4.696, 22.166], [7.487, 1.254, 20.104], [1.989, 1.198, 22.17], [1.21, 8.242, 18.153], [4.206, 0.398, 13.68], [7.239, 8.197, 22.167], [3.781, 9.995, 19.647], [4.755, 4.671, 19.87], [10.18, 8.33, 16.727], [3.405, 9.947, 21.686], [4.653, 6.445, 23.27], [6.126, 6.446, 21.879], [3.406, 6.449, 21.686], [0.942, 0.385, 16.296], [2.471, 9.936, 18.193], [0.548, 8.196, 23.694], [9.622, 1.547, 18.711], [4.642, 1.246, 19.523], [8.412, 2.952, 19.507], [7.408, 4.742, 20.056], [7.825, 6.279, 17.79], [0.548, 1.196, 23.694], [9.316, 10.094, 14.756], [5.798, 4.695, 23.692], [4.941, 8.27, 19.468], [6.893, 0.69, 14.978], [4.502, 2.788, 16.05], [3.213, 5.393, 15.247], [8.989, 4.934, 12.48], [4.678, 4.993, 14.15], [8.45, 4.779, 16.33], [0.004, 9.7, 18.993], [2.506, 6.396, 17.96], [7.106, 8.233, 15.927], [0.095, 6.688, 18.916], [10.191, 4.617, 16.796], [5.132, 6.827, 14.746], [8.2, 8.339, 13.19], [5.826, 4.589, 18.315], [9.899, 4.355, 19.529], [4.401, 3.501, 17.732], [8.428, 6.247, 15.19], [4.043, 10.263, 10.738], [7.806, 10.246, 13.62], [2.121, 8.261, 16.16], [7.426, 3.678, 17.726], [0.409, 9.33, 15.379], [5.129, 6.29, 17.79], [7.076, 7.32, 14.31], [5.73, 4.032, 15.438], [4.779, 9.45, 12.077], [4.286, 1.074, 16.384]]}, "run_times": ["melt and quench of 2 cells with the learned potential PET-MAD, 64 runs (170 atoms): 2,412 to 5,219 s each on 4 vCPUs (AMD EPYC, Intel Xeon).", "r²SCAN relaxation, 128 runs (170 atoms): 120 to 754 s each on 16 vCPUs (AMD EPYC, Intel Xeon).", "HSE06 single point, 4 runs (170 atoms): 473 to 785 s each on 16 vCPUs (AMD EPYC, Intel Xeon)."]}